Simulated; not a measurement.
{"formula": "V8MoCr2", "space_group": "C2/m", "property": "relaxed structure and formation energy", "method": {"name": "r²SCAN", "program": "dft", "known_error": "On magnetic metals in our tests, it missed measured formation enthalpies by 0.08 eV per atom and volumes by 2% on average. Its competing phases and elements may have used any of our builds. Put on one zero, their energies agreed within 0.13 meV per atom in nine of ten, but about one magnetic run in fifty ended in another state."}, "notes": ["A learned potential took the relaxation's first steps, and DFT finished it. No distortion of lower symmetry was looked for, except any that an order of spins or orbitals brings, so the crystal may be unstable against one.", "The hull is built from a list of measured and predicted phases of these elements, in the same method. Most of those were relaxed by a learned potential and then loosely by DFT, which in a few left the potential's cell as it was.", "In our tests the cohesive energies of 22 transition metals missed by 0.4 eV per atom on average, and a compound carries its elements' errors in proportion.", "The states at the Fermi level are averaged over about 0.1 eV.", "A label such as V1 counts that element's sites, in the structure's order.", "The formation energy is relative to bcc V, bcc Mo and antiferromagnetic bcc Cr.", "Our list of phases has no other structure of this formula, so none was compared.", "r²SCAN puts the magnetic metals Cr, Fe and Co too low in energy beside many of their compounds, so one that has been made can seem unstable, most of all where that element is among its competing phases. In our tests, the formation energies of CoSb, Co₂P, Zr₂Co, HfCo₂, FeGe, FeSi and Cr₃Si lay about 0.1 to 0.2 eV per atom above measured ones, but those of Pt's alloys with Cr or Fe (CrPt₃, FePt, FePt₃ and Fe₃Pt) lay about as far below.", "r²SCAN can give a metal moments that are too large, or that the real one lacks, and can choose the wrong order."], "values": {"formation_energy_eV_per_atom": -0.005, "energy_above_hull_meV_per_atom": 37, "cohesive_energy_eV_per_atom": 4.55, "band_gap_eV": 0.0, "states_at_fermi_level_per_eV_per_atom": 1.25, "unenhanced_sommerfeld_coefficient_mJ_per_K2_per_mol_of_atoms": 2.94, "density_g_per_cm3": 6.94, "volume_Å3_per_atom": 13.21, "magnetic_order": "antiferromagnetic", "kind_of_order_is_decided_in_this_method": true, "net_moment_μB_per_formula_unit": 0.0, "dimensions_of_bonding": 3, "is_polar": false, "nearest_neighbours_Å": {"V–Cr": 2.5, "V–V": 2.5, "V–Mo": 2.59}, "neighbours": {"V1": "3 Cr (2 at 2.51 and 1 at 2.93 Å), 10 V at 2.58 to 2.99 Å and 1 Mo at 3.05 Å", "V2": "10 V at 2.50 to 2.98 Å, 3 Cr (2 at 2.59 and 1 at 3.03 Å) and 1 Mo at 3.04 Å", "V3": "3 Cr (2 at 2.50 and 1 at 2.92 Å), 2 Mo at 2.59 Å and 9 V at 2.64 to 3.02 Å", "V4": "11 V (6 at 2.57 to 2.60 and 5 at 2.98 to 3.02 Å), 2 Mo at 2.61 Å and 1 Cr at 3.00 Å", "Mo": "12 V (8 at 2.59 to 2.61 and 4 at 3.04 to 3.05 Å) and 2 Mo at 2.98 Å", "Cr": "10 V (6 at 2.50 to 2.59 and 4 at 2.92 to 3.03 Å) and 4 Cr (2 at 2.55 and 2 at 2.98 Å)"}, "lowest_mixture_of_other_formulas": [{"formula": "V14Mo", "space_group": "P-1", "share_of_atoms": 0.709, "formation_energy_eV_per_atom": -0.04, "structure_is_from": "our own calculations"}, {"formula": "Cr", "share_of_atoms": 0.182}, {"formula": "V3Mo2", "space_group": "R-3m", "share_of_atoms": 0.109, "formation_energy_eV_per_atom": -0.121, "structure_is_by_analogy": true}], "energy_above_that_mixture_meV_per_atom": 37}, "structure": {"cell": {"a": 15.05, "b": 2.981, "c": 6.762, "beta": 106.69}, "sites": [["V", "4i", 0.0934, 0, 0.4644], ["V", "4i", 0.1851, 0, 0.9042], ["V", "4i", 0.3604, 0, 0.8133], ["V", "4i", 0.454, 0, 0.2721], ["Mo", "2a", 0, 0, 0], ["Cr", "4i", 0.2713, 0, 0.3678]], "relaxed_in": "r²SCAN", "before_relaxation": {"source": "a calculated one from the Alexandria database", "space_group": "C2/m", "cell": {"a": 15.186, "b": 2.978, "c": 6.722, "beta": 105.99}, "sites": [["V", "4i", 0.0955, 0, 0.4664], ["V", "4i", 0.1848, 0, 0.9048], ["V", "4i", 0.358, 0, 0.8103], ["V", "4i", 0.4546, 0, 0.2725], ["Mo", "2a", 0, 0, 0], ["Cr", "4i", 0.2716, 0, 0.3669]]}}, "notes_on_the_results": {"notes": ["The relaxed crystal is itself among the listed phases, one from Alexandria."]}, "run_times": {"relaxation_and_ground_state": ["The learned potential PET-OMat, first guess at the structure, which DFT may not use (11 atoms): 7 s on 4 vCPUs (AMD EPYC).", "r²SCAN single point, 11 runs: from 13 s (11 atoms, 400 k-points, light settings) to 4.1 min (22 atoms, 200 k-points, spin-polarised, light settings) on 4 vCPUs, summing to 16 min.", "r²SCAN single point, 8 runs (11 atoms, 405 k-points, spin-polarised, light settings): 14 to 41 s each on 16 vCPUs (AMD EPYC), summing to 3.4 min.", "r²SCAN relaxation, 2 runs (11 atoms): 4 s (320 k-points, 6 steps) and 6 s (648 k-points, spin-polarised, 5 steps) on one H100 GPU.", "r²SCAN relaxation, 3 runs (11 atoms): from 44 s (648 k-points, 6 steps) to 7.0 min (320 k-points, spin-polarised, 7 steps) on 4 vCPUs, summing to 10 min.", "r²SCAN relaxation (11 atoms, 320 k-points, 7 steps): 16 s on 16 vCPUs (AMD EPYC).", "r²SCAN single point, 6 runs (11 atoms, spin-polarised, light settings): from 57 s (360 k-points) to 2.0 min (405 k-points) on 16 vCPUs, summing to 7.9 min.", "r²SCAN single point, 3 runs (11 atoms, spin-polarised, light settings): from 3.8 min (405 k-points) to 6.2 min (360 k-points) on 4 vCPUs, summing to 16 min.", "r²SCAN single point (11 atoms, 360 k-points, spin-polarised, light settings): 46 s on one H100 GPU.", "r²SCAN single point with band energies (11 atoms, 648 k-points, bands at 414 k-points, spin-polarised): 7.1 min on 4 vCPUs (AMD EPYC).", "Together these used 6.4 vCPU-hours and 57 s of an H100."]}}